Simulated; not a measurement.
{"formula": "Nb6VRu", "space_group": "I4/mmm", "property": "relaxed structure and formation energy", "method": {"name": "r²SCAN", "program": "dft", "known_error": "On magnetic metals in our tests, it missed measured formation enthalpies by 0.08 eV per atom and volumes by 2% on average. Its competing phases and elements may have used any of our builds. Put on one zero, their energies agreed within 0.13 meV per atom in nine of ten, but about one magnetic run in fifty ended in another state."}, "notes": ["A learned potential took the relaxation's first steps, and DFT finished it. No distortion of lower symmetry was looked for, except any that an order of spins or orbitals brings, so the crystal may be unstable against one.", "The hull is built from a list of measured and predicted phases of these elements, in the same method. Most of those were relaxed by a learned potential and then loosely by DFT, which in a few left the potential's cell as it was.", "In our tests the cohesive energies of 22 transition metals missed by 0.4 eV per atom on average, and a compound carries its elements' errors in proportion.", "The states at the Fermi level are averaged over about 0.1 eV.", "A label such as Nb1 counts that element's sites, in the structure's order.", "The formation energy is relative to bcc Nb, bcc V and hcp Ru.", "Our list of phases has no other structure of this formula, so none was compared.", "r²SCAN can give a metal moments that are too large, or that the real one lacks, and can choose the wrong order."], "caution": "Some of these results are doubtful; see the notes after them.", "values": {"formation_energy_eV_per_atom": -0.127, "energy_above_hull_meV_per_atom": 32, "cohesive_energy_eV_per_atom": 6.32, "band_gap_eV": 0.0, "states_at_fermi_level_per_eV_per_atom": 0.77, "unenhanced_sommerfeld_coefficient_mJ_per_K2_per_mol_of_atoms": 1.81, "density_g_per_cm3": 8.75, "volume_Å3_per_atom": 16.83, "magnetic_order": "antiferromagnetic", "kind_of_order_is_decided_in_this_method": false, "net_moment_μB_per_formula_unit": 0.0, "dimensions_of_bonding": 3, "is_polar": false, "nearest_neighbours_Å": {"Nb–Ru": 2.76, "Nb–V": 2.76, "Nb–Nb": 2.8}, "neighbours": {"Nb1": "12 Nb (4 at 2.80, 4 at 2.86 and 4 at 3.23 Å), 1 V at 3.18 Å and 1 Ru at 3.29 Å", "Nb2": "2 V at 2.76 Å, 2 Ru at 2.76 Å and 10 Nb at 2.80 to 3.35 Å", "V": "10 Nb (8 at 2.76 and 2 at 3.18 Å) and 4 Ru at 3.23 Å", "Ru": "10 Nb (8 at 2.76 and 2 at 3.29 Å) and 4 V at 3.23 Å"}, "lowest_mixture_of_other_formulas": [{"formula": "Nb8Ru", "space_group": "I4/mmm", "share_of_atoms": 0.75, "formation_energy_eV_per_atom": -0.13, "structure_is_from": "OQMD"}, {"formula": "Nb2V3Ru", "space_group": "R-3m", "share_of_atoms": 0.25, "formation_energy_eV_per_atom": -0.246, "structure_is_by_analogy": true}], "energy_above_that_mixture_meV_per_atom": 32}, "structure": {"cell": {"a": 4.562, "c": 12.941}, "sites": [["Nb", "4e", 0, 0, 0.2457], ["Nb", "8g", 0, 0.5, 0.1207], ["V", "2a", 0, 0, 0], ["Ru", "2b", 0, 0, 0.5]], "relaxed_in": "r²SCAN", "before_relaxation": {"source": "a calculated one from the Alexandria database", "space_group": "I4/mmm", "cell": {"a": 4.579, "c": 13.043}, "sites": [["Nb", "4e", 0, 0, 0.2456], ["Nb", "8g", 0, 0.5, 0.1207], ["V", "2a", 0, 0, 0], ["Ru", "2b", 0, 0, 0.5]]}}, "notes_on_the_results": {"notes": ["The magnetic order is undecided, since the lowest states are too close to rank with confidence."]}, "run_times": {"relaxation_and_ground_state": ["The learned potential PET-OMat, first guess at the structure, which DFT may not use (8 atoms): 9 s on 4 vCPUs (Intel Xeon).", "r²SCAN single point, 7 runs: from 6 s (8 atoms, 243 k-points, light settings) to 27 s (8 atoms, 800 k-points, spin-polarised) on 4 vCPUs, summing to 1.7 min.", "r²SCAN single point, 4 runs (16 atoms, spin-polarised): from 15 s (128 k-points, light settings) to 48 s (400 k-points) on 16 vCPUs (AMD EPYC), summing to 1.9 min.", "r²SCAN relaxation, 2 runs (spin-polarised): 15 s (8 atoms, 256 k-points, 5 steps) and 21 s (16 atoms, 128 k-points, 4 steps) on 16 vCPUs (AMD EPYC).", "r²SCAN single point with band energies (16 atoms, 400 k-points, bands at 138 k-points, spin-polarised): 59 s on 16 vCPUs (AMD EPYC).", "Together these used 63 vCPU-minutes."]}}